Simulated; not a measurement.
{"formula": "NaTl2ScCl6", "space_group": "P2_1/c", "property": "effective masses", "method": {"name": "r²SCAN+rVV10 without spin–orbit coupling or phonons, as the bare bands' conductivity masses, averaged over each edge's carriers at 300 K", "program": "The DFT code and BoltzTraP2 26.3.1"}, "notes": ["A carrier's mass is the harmonic mean over directions.", "The distance to the next band is the least at one k-point, among the states within 0.1 eV of the edge.", "Spin–orbit coupling on its heavy atoms can change the masses markedly.", "Coordinates of k are in the reciprocal axes of the conventional cell.", "The remaining notes are on the crystal's structure and ground state.", "The gap of a halide in r²SCAN+rVV10 is typically 25 to 35% too narrow, by our tests."], "caution": "Some of these results are doubtful; see the notes after them.", "values": {"electron_mass_mₑ": 4.5, "electron_masses_by_direction_mₑ": {"at 8° from c": 3.4, "along b": 4.2, "at 8° from the normal to the bc plane": 7.1}, "electron_density_of_states_mass_mₑ": 5.0, "effective_density_of_conduction_states_at_300_K_per_cm3": 2.8e+20, "conduction_bottom_at": "Γ", "distance_to_the_next_conduction_band_eV": 0.0, "hole_mass_mₑ": 1.9, "hole_masses_by_direction_mₑ": {"at 6° from the normal to the ab plane": 1.3, "along b": 2.0, "at 6° from a": 3.5}, "hole_density_of_states_mass_mₑ": 3.1, "effective_density_of_valence_states_at_300_K_per_cm3": 1.4e+20, "valence_top_at": "near k = (0, 0.34, 0)", "distance_to_the_next_valence_band_eV": 0.0}, "structure": {"cell": {"a": 7.104, "b": 7.254, "c": 12.409, "beta": 124.57}, "sites": [["Na", "2a", 0, 0, 0], ["Tl", "4e", 0.2372, 0.0523, 0.7495], ["Sc", "2d", 0.5, 0, 0.5], ["Cl", "4e", 0.1831, 0.194, 0.467], ["Cl", "4e", 0.277, 0.7174, 0.4691], ["Cl", "4e", 0.3266, 0.0065, 0.2611]], "relaxed_in": "r²SCAN+rVV10", "starting_structure": "a calculated one from the Alexandria database"}, "ground_state": {"method": "r²SCAN+rVV10", "program": "dft", "energy_above_hull_meV_per_atom": 0, "magnetic_order": "none"}, "notes_on_the_results": {"notes": ["HSE06 puts the conduction bottom at zone-boundary point k = (0.5, 0, 0), so the electrons' masses may differ from these.", "With spin–orbit coupling the conduction bottom is at the zone-boundary point k = (0.5, 0, 0), so the electrons' masses may differ from these."], "on_the_method": {"known_error": "We have no test on bands as narrow as its electrons', whose masses depend strongly on the functional, and whose real carriers often hop as small polarons, while in our tests the holes' masses of nine semiconductors were 13% off HSE06's."}}, "run_times": {"this_property": ["r²SCAN+rVV10 single point with band energies, 6 runs (20 atoms, 24 k-points): from 6 s (bands at 33 k-points) to 63 s (bands at 320 k-points) on 16 vCPUs, summing to 2.9 min.", "BoltzTraP2, band interpolation and Boltzmann transport (20 atoms, 10 bands, 624 irreducible k-points): 15 s on 4 vCPUs (AMD EPYC).", "Together these used 48 vCPU-minutes."]}}